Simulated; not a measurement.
{"formula": "Y4AsP2S", "space_group": "P2/m", "property": "relaxed structure and formation energy", "method": {"name": "r²SCAN", "program": "dft", "known_error": "On compounds other than oxides and halides in our tests, it missed measured formation enthalpies by 0.06 eV per atom and volumes by 1.6% on average. Its competing phases and elements may have used any of our builds. Put on one zero, their energies agreed within 0.13 meV per atom in nine of ten, but about one magnetic run in fifty ended in another state."}, "notes": ["A learned potential took the relaxation's first steps, and DFT finished it. No distortion of lower symmetry was looked for, except any that an order of spins or orbitals brings, so the crystal may be unstable against one.", "The hull is built from a list of measured and predicted phases of these elements, in the same method. Most of those were relaxed by a learned potential and then loosely by DFT, which in a few left the potential's cell as it was.", "In our tests the cohesive energies of 22 transition metals missed by 0.4 eV per atom on average, and a compound carries its elements' errors in proportion.", "The states at the Fermi level are averaged over about 0.1 eV.", "A label such as Y1 counts that element's sites, in the structure's order.", "The formation energy is relative to hcp Y (ferromagnetic in r²SCAN, unlike the real metal; the moments lower that metal by about 40 meV per Y atom), black As (not its usual form), black P (measured enthalpies usually start from red P or else from white P, which lies higher) and orthorhombic S₈.", "Our list of phases has no other structure of this formula, so none was compared."], "values": {"formation_energy_eV_per_atom": -2.012, "energy_above_hull_meV_per_atom": 6, "cohesive_energy_eV_per_atom": 5.65, "band_gap_eV": 0.0, "states_at_fermi_level_per_eV_per_atom": 0.2, "unenhanced_sommerfeld_coefficient_mJ_per_K2_per_mol_of_atoms": 0.47, "density_g_per_cm3": 4.75, "volume_Å3_per_atom": 22.93, "magnetic_order": "none", "dimensions_of_bonding": 3, "is_polar": false, "nearest_neighbours_Å": {"Y–P": 2.81, "Y–As": 2.87, "Y–S": 2.87}, "neighbours": {"Y1": "3 P at 2.81 Å, 1 As at 2.87 Å and 2 S at 2.88 Å [YP₃AsS₂ octahedron]", "Y2": "3 P (1 at 2.81 and 2 at 2.82 Å), 2 As at 2.87 Å and 1 S at 2.87 Å [YP₃As₂S octahedron]", "As": "6 Y at 2.87 Å", "P1": "6 Y at 2.81 Å", "P2": "6 Y (2 at 2.81 and 4 at 2.82 Å)", "S": "6 Y (2 at 2.87 and 4 at 2.88 Å)"}, "shortest_distances_of_other_pairs_Å": {"Y–Y": 3.93}, "lowest_mixture_of_other_formulas": [{"formula": "Y4P3S", "space_group": "I4/mmm", "share_of_atoms": 0.4, "formation_energy_eV_per_atom": -2.04, "structure_is_from": "Alexandria"}, {"formula": "Y6As5S", "space_group": "C2/m", "share_of_atoms": 0.3, "formation_energy_eV_per_atom": -1.928, "structure_is_from": "Alexandria"}, {"formula": "Y3P2S", "space_group": "Immm", "share_of_atoms": 0.3, "formation_energy_eV_per_atom": -2.08, "structure_is_from": "OQMD"}], "energy_above_that_mixture_meV_per_atom": 6}, "structure": {"cell": {"a": 6.948, "b": 4.02, "c": 6.964, "beta": 109.42}, "sites": [["Y", "2m", 0.2465, 0, 0.7419], ["Y", "2n", 0.2519, 0.5, 0.2568], ["As", "1a", 0, 0, 0], ["P", "1f", 0, 0.5, 0.5], ["P", "1g", 0.5, 0, 0.5], ["S", "1e", 0.5, 0.5, 0]], "relaxed_in": "r²SCAN", "before_relaxation": {"source": "a calculated one from the Alexandria database", "space_group": "P2/m", "cell": {"a": 6.955, "b": 4.021, "c": 6.971, "beta": 109.36}, "sites": [["Y", "2m", 0.2468, 0, 0.7417], ["Y", "2n", 0.2527, 0.5, 0.2573], ["As", "1a", 0, 0, 0], ["P", "1f", 0, 0.5, 0.5], ["P", "1g", 0.5, 0, 0.5], ["S", "1e", 0.5, 0.5, 0]]}}, "notes_on_the_results": {"notes": ["Through its 1 As, 3 P and 2 S, Y1 shares edges with 12 Y, and corners with 6 Y (Y–P/As/S–Y 180°). Through its 2 As, 3 P and 1 S, Y2 shares edges with 12 Y, and corners with 6 Y (Y–P/As/S–Y 180°).", "No lower state came from starting with parallel spins."]}, "run_times": {"relaxation_and_ground_state": ["The learned potential PET-MAD, first guess at the structure, which DFT may not use (8 atoms): 11 s on 4 vCPUs (AMD EPYC).", "r²SCAN single point, 4 runs (8 atoms): from 9 s (168 k-points, light settings) to 13 s (168 k-points, spin-polarised, light settings) on 4 vCPUs (AMD EPYC), summing to 45 s.", "r²SCAN single point (8 atoms, 432 k-points): 11 s on 16 vCPUs (AMD EPYC).", "r²SCAN relaxation (8 atoms, 224 k-points, 4 steps): 10 s on 16 vCPUs (AMD EPYC).", "r²SCAN single point with band energies (8 atoms, 250 k-points, bands at 298 k-points): 13 s on 16 vCPUs (AMD EPYC).", "Together these used 13 vCPU-minutes."]}}